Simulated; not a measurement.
{"formula": "Ag2Zr(SeO3)2F2", "space_group": "Cmce", "property": "point defect", "of": {"defect": "O vacancy", "site": ["O", "16g", 0.183, 0.0741, 0.491]}, "method": {"name": "HSE06 supercell at one k-point, with the atoms held where r²SCAN left them after a search in PBEsol, and corrected for its size", "program": "VASP 6.6.1, with our DFT code for the band gap and the permittivities, and pydefect 0.10.1 for the correction", "known_error": "Seven anion vacancies' levels were 0.5 eV from measured ones on average."}, "notes": ["Only the nearest neighbours are listed, so longer bonds may be left out.", "The remaining notes are on the crystal's structure and ground state.", "r²SCAN puts Cu's and Ag's filled d levels too high, so such a compound's gap is typically 0.8 to 1.5 eV too narrow, and can close."], "caution": "Some of these results are doubtful; see the notes after them.", "structure": {"cell": {"a": 7.404, "b": 31.432, "c": 6.29}, "sites": [["Ag", "8d", 0.2204, 0, 0], ["Ag", "8e", 0.25, 0.2328, 0.25], ["Zr", "8e", 0.25, 0.1193, 0.25], ["Se", "8f", 0, 0.0756, 0.6623], ["Se", "8f", 0, 0.182, 0.8721], ["O", "8f", 0, 0.0243, 0.7364], ["O", "8f", 0, 0.2353, 0.9161], ["O", "16g", 0.183, 0.0741, 0.491], ["O", "16g", 0.1823, 0.1685, 0.0259], ["F", "8f", 0, 0.0933, 0.1215], ["F", "8f", 0, 0.1453, 0.3869]], "relaxed_in": "r²SCAN", "starting_structure": "a measured one from the Crystallography Open Database"}, "values": {"host_band_gap_eV": 3.75, "stable_charges": [2, 1, 0], "further_charges_may_be_stable": true, "transition_levels": [{"charges": "+2/+1", "above_valence_band_eV": 0.76, "below_conduction_band_eV": 3.0}, {"charges": "+1/0", "above_valence_band_eV": 1.67, "below_conduction_band_eV": 2.09}]}, "ground_state": {"method": "r²SCAN", "program": "our DFT code", "energy_above_hull_meV_per_atom": 0, "magnetic_order": "none"}, "notes_on_the_results": {"notes": ["Charges from +2 to 0 were calculated, in a supercell of 104 atoms whose images lie 9.7 Å apart. There, at one mean-value k-point, away from Γ, VASP relaxed ten defect structures with PBEsol, and then, with r²SCAN, the best at each charge that the defect held. A relaxation stops, often at its first step in the second functional, once it is predicted to gain under 4 meV more in the first or 8 meV in the second, and that gain is counted. One that runs out of steps may have up to 50 meV left. The size correction (after Kumagai and Oba) uses a static permittivity of 8.8 to 10.7 by axis. Of three sites it is on the one that is lowest at a charge of +2, by 0.04 and 0.16 eV in PBEsol. Its other charges were started only there, and on another site its levels may differ. Of the four sites that O has, only three were calculated.", "VASP then ran HSE06 on three of the defect's structures and on the perfect cell, with the atoms held. Those are the states that were stable in r²SCAN or might become so, and the hybrid hasn't tested any other charge. The valence-band top is the perfect cell's highest level, moved by r²SCAN's step from its k-point to the true top, and the gap of 3.8 eV is HSE06's by our DFT code.", "As the Fermi level rises through the gap, the defect's charge goes from +2 to +1, then 0. (+2/+1) lies 0.76 eV above the valence-band top and 3.00 eV below the conduction-band bottom. (+1/0) lies 1.67 eV above the valence-band top and 2.09 eV below the conduction-band bottom. No negative state was found to be stable in the gap.", "Counting from the valence-band top, the study from r²SCAN's energies, in the same gap, has (+2/+1) at 0.80 eV; (+1/0) at 1.68 eV.", "At a charge of +2, one F atom nearby moves 2.0 Å, into the empty site, and then has 1 Zr at 2.03 Å. At a charge of +1, with one unpaired electron and 69% of the atoms' spin on one Se and one O, one F atom nearby moves 1.1 Å towards the site, and then has 1 Zr at 2.00 Å. At a charge of 0, its nearest Se (at first 1.73 Å away) moves about 0.3 Å inwards.", "At a charge of +1, HSE06 leaves a force of 1.0 eV/Å, net of any in the perfect cell, on an atom, so that state might gain up to some tenths of an eV by relaxing.", "No run was made at a negative charge, since the search stops where PBEsol shows no level of the defect's own for more electrons, so such a state isn't ruled out.", "HSE06 often makes so wide a gap too narrow, by a few tenths of an eV or, in the widest, by over 2 eV, so levels may lie further from one edge or both than is given, and one just inside the true gap may be missed."]}, "run_times": {"this_property": ["Our DFT code, r²SCAN single point (52 atoms, 12 k-points): 22 s on 4 vCPUs (AMD EPYC).", "Our DFT code, HSE06 single point (52 atoms, 12 k-points): 2.9 min on 32 vCPUs (AMD EPYC).", "Our DFT code, r²SCAN single point with band energies (52 atoms, 32 k-points, bands at 4 k-points): 14 s on 16 vCPUs (AMD EPYC).", "Our DFT code, r²SCAN DFPT Γ-point phonons, permittivity and Born charges with their ground state (52 atoms, 32 k-points, further k-points of its own for the field's response): 7.3 min on 16 vCPUs (AMD EPYC).", "pydefect, finite-size charge corrections, 10 runs: 2 to 3 s each on 4 vCPUs (AMD EPYC), summing to 23 s.", "Its runs, timed or not, include those on the perfect crystal, and the semilocal search for the defect's structures."]}}